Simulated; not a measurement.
{"formula": "SrIrCuSi2", "space_group": "I-4m2", "property": "orbital make-up of the electronic states", "method": {"name": "r²SCAN, with Löwdin's projections of the states", "program": "our DFT code", "known_error": "In our tests on 61 crystals, our DFT code and VASP agreed within 0.05 eV on a centre and 1 point on a share nine times in ten, but another choice of orbitals often changes a share by 10 to 60% of itself, and typically moves a centre by 0.1 eV, or by 0.3 for an early metal's d and 0.7 for a metal's p."}, "notes": ["Our DFT code projects the states on free atoms' orbitals, made orthogonal by Löwdin's method, and our own script averages over energy, so counts and shares are approximate.", "A shell's centre is the mean energy of the middle 80% of its filled states, over all its element's atoms, and its marks are the means around their 10% and 90% points. Its count includes its share of the bonds, so a formally empty shell has one too.", "Energies are from the Fermi level, and states are counted down to −12 eV, or −17 for Si 3p. A shell may have gaps between its marks, so its centre is a mean and needn't be a level. Weight in a distant band can pull a mark far out, and the centre too.", "Densities of states are of both spins, and are converged to about 5%, except beside narrow peaks and in dips. Those at the Fermi level are averaged over about 0.1 eV, so beside a steep edge they take in its tail.", "The rest of the states lies in shells that aren't named, such as most elements' outer s, or in no orbital, as between the atoms. Most metals' empty p shells aren't projected on, so their neighbours' counts and shares take in part of that weight.", "The empty d shell of Sr is projected on for the shares, and not for the counts.", "The d shell of Sr is wide enough to take in part of the neighbours' states, so its weight at the Fermi level can be too high.", "These states are calculated without spin–orbit coupling, which would split Ir 5d."], "values": {"filled_shells": {"Ir 5d": {"electrons_per_atom": 8.2, "centre_eV": -3.34, "lower_mark_eV": -5.6, "upper_mark_eV": -1.1}, "Cu 3d": {"electrons_per_atom": 9.7, "centre_eV": -3.77, "lower_mark_eV": -4.9, "upper_mark_eV": -2.7}, "Si 3p": {"electrons_per_atom": 3.2, "centre_eV": -3.55, "lower_mark_eV": -6.2, "upper_mark_eV": -0.7}}, "states_at_the_fermi_level_per_eV_per_atom": 0.41, "mean_states_per_eV_per_atom_in_ranges_from_the_fermi_level": {"−1.5 to 0 eV": 0.5, "−0.3 to 0 eV": 0.43, "0 to 0.3 eV": 0.48, "0 to 1.5 eV": 0.39}, "shares_at_the_fermi_level_percent": {"Si 3p": 35, "Ir 5d": 25, "Sr 4d": 19, "Cu 3d": 7, "the rest": 15}, "states_at_the_fermi_level_per_eV_per_atom_of_its_element": {"Sr 4d": 0.38, "Ir 5d": 0.51, "Cu 3d": 0.14, "Si 3p": 0.35}}, "structure": {"cell": {"a": 4.133, "c": 10.33}, "sites": [["Sr", "2a", 0, 0, 0], ["Ir", "2c", 0, 0.5, 0.25], ["Cu", "2d", 0, 0.5, 0.75], ["Si", "4e", 0, 0, 0.3689]], "relaxed_in": "r²SCAN", "starting_structure": "a calculated one from the Alexandria database"}, "ground_state": {"method": "r²SCAN", "program": "our DFT code", "energy_above_hull_meV_per_atom": 93, "magnetic_order": "none"}, "notes_on_the_results": {"notes": ["Within 1.5 eV of the Fermi level the density of states, per eV and atom and averaged over about 0.1 eV, is highest (0.65) at −0.80 eV. It stays above half of that from −1.53 to +0.93 eV, which reaches beyond those 1.5 eV. Within 1.5 eV of the Fermi level it is lowest (0.23) at the upper end of that range."]}, "run_times": {"this_property": ["Our DFT code, r²SCAN single point with density of states, 2 runs (5 atoms, 9×9×9 k-mesh, 17×17×17 k-mesh for the density of states): 91 s each on 4 vCPUs (Intel Xeon).", "Of these, the runs added for the analysis of the shells (methods run: r²SCAN) used 6.1 vCPU-minutes.", "Of these, the runs added for the analysis of the Fermi level (methods run: r²SCAN) used 6.1 vCPU-minutes.", "A calculation may also rest on runs that weren't added for it."]}}